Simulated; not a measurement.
{"material": "amorphous SiO₂/largely crystalline HfO₂ with an oxide layer of 75% In and 25% Mg", "family": "dipole layers between amorphous silica and largely crystalline hafnia", "design": {"dopant": "Mg", "codopant": "In", "share": 75}, "added_cations_1e14_per_cm2": {"In": 5.44, "Mg": 1.81}, "method": "Learned potentials made this structure. NEP89 quenched the two films, and PET-MAD relaxed them, and then, with every mass set to 25 u, melted the middle of the stack at 5000 K, held it at 3200 K for 4.5 ps, cooled it to 1400 K in 9 ps and then to 100 K, and relaxed it. r²SCAN at 500 eV (PAW, Γ point, dipole correction) then relaxed it for up to 12 steps, towards 0.12 eV/Å. Atoms tagged 0 stayed where the potentials put them, and those tagged 2 moved as one body. The undoped stacks' and crystalline oxides' values were calculated beforehand in the DFT code, with the same PAW files. A threshold shift is the vacuum step of a blank, which is the same stack with a layer of HfO₂, less this stack's.", "check_against_measurements": "This method missed its check: for six elements, differences between mean shifts were 0.32 V off, where 0.25 was allowed and predicting no change gives 0.44. That supports a large change's direction, and not its size. The other quantities are unchecked. No measured shift was compared for In.", "limits": "There is no silicon channel, gate metal or fixed charge, and the layer was put at the interface by hand. The potentials have no explicit long-range electrostatics. PET-MAD's energies favour large dipoles more than r²SCAN's do, so it probably exaggerates differences between layers. The slab's free faces can set its gap. The melt's height is fixed by an assumed volume for each oxide, which the added thickness mostly repeats.", "note": "This is one small glass. Its step scatters from glass to glass by 0.6 to 1.2 V, depending on the layer, so only the mean of many is a prediction. A state's shares are as the DFT code divides it among the atoms, and another division would give other shares.", "zero_of_the_shifts": "The blank only adds HfO₂ to HfO₂, which should shift nothing, yet its vacuum step lies 0.26 ± 0.05 V from that of the stack with no layer, for an unknown cause. So the zero of these shifts is unsure by about that much, and those from the blank were mostly more negative than the measured ones.", "threshold_shift_of_all_cells_V": {"mean": -0.276, "standard_error": 0.065, "cells": 128, "mean_from_the_stack_with_no_layer": -0.012}, "r2SCAN": {"vacuum_step_hafnia_less_silica_eV": -1.393, "slab_gap_eV": 3.1, "highest_filled_state_shares": {"O": 0.95, "Si": 0.03, "Hf": 0.0, "Mg": 0.02, "In": 0.0}, "lowest_empty_state_shares": {"O": 0.55, "Si": 0.03, "Hf": 0.07, "Mg": 0.0, "In": 0.35}, "threshold_shift_V": -0.437, "largest_force_left_eV_per_angstrom": 0.825, "dopants": {"In": {"effective_coordination_number": 4.76, "oxygen_bond_angstrom": 2.13, "share_of_its_oxygens_on_Si": 0.54, "share_of_its_oxygens_on_Hf": 0.54}, "Mg": {"effective_coordination_number": 3.65, "oxygen_bond_angstrom": 1.972, "share_of_its_oxygens_on_Si": 0.38, "share_of_its_oxygens_on_Hf": 0.62}}, "Si_O_Si_bridges": 39, "oxygens_on_one_Si": 18, "O_O_bonds": 0}, "structure_from_the_learned_potentials": {"cell_angstrom": [10.5, 10.5, 29.0], "elements": "O O Si O O Si O O O O Si Si O Si O O Si Si Si O Si O O O Si Si O O O O Si Si O O O O Si O O O O O Si O Si Si O Si O O O O Si O O O O O O O O Si O Si Si Si O O Si O O O O O Hf O O O O O O Hf Hf Hf Hf O Hf Hf O O O O O O O Hf O Hf O O O O O O Hf O Hf Hf O O Hf O Hf O O O O O Hf Hf Hf O O Hf O O O Hf O O O Hf Hf O O Hf O O O O Hf Hf O O O Mg Mg O In In O O O In O O O In In In O O O", "tags": "1001110011011110011100101001010001101000000101000011000101100111111101012112212121111221111122222121122112221122212211111111222211122122121122221111111111111111111", "positions_angstrom": [[10.199, 7.361, 12.472], [4.109, 6.675, 7.553], [1.584, 4.051, 8.077], [2.017, 7.12, 10.44], [7.553, 5.721, 11.201], [2.284, 2.943, 10.744], [2.352, 7.379, 5.8], [8.678, 5.124, 7.694], [3.264, 1.787, 10.201], [8.99, 3.449, 9.816], [1.629, 8.667, 6.521], [0.079, 8.946, 12.166], [1.441, 9.284, 13.013], [1.678, 8.523, 9.782], [1.43, 5.952, 19.937], [1.655, 8.47, 8.147], [7.398, 9.168, 8.61], [9.103, 4.447, 16.174], [9.351, 1.061, 13.189], [2.98, 3.515, 12.124], [3.836, 0.393, 6.378], [2.869, 3.189, 7.609], [5.66, 7.527, 11.171], [0.127, 3.354, 7.912], [6.065, 9.21, 10.978], [7.943, 5.652, 6.33], [7.91, 9.407, 5.51], [0.24, 1.462, 13.874], [6.96, 10.434, 7.689], [0.326, 9.084, 10.559], [5.672, 6.67, 7.973], [6.789, 10.482, 6.069], [5.194, 10.15, 5.828], [2.719, 9.749, 9.998], [5.144, 10.273, 10.166], [5.534, 3.272, 6.735], [2.282, 8.862, 14.335], [0.074, 8.82, 6.033], [6.182, 8.06, 8.669], [6.534, 6.389, 6.642], [7.602, 4.289, 5.457], [2.514, 9.981, 6.126], [3.943, 3.288, 6.379], [0.862, 4.314, 18.043], [9.007, 8.393, 6.235], [2.486, 0.755, 16.425], [3.984, 0.674, 7.984], [2.973, 6.073, 6.547], [8.116, 2.613, 7.36], [3.692, 1.853, 5.624], [0.769, 2.444, 11.058], [1.943, 4.18, 9.701], [9.042, 3.619, 8.208], [3.614, 4.779, 5.725], [7.008, 1.477, 5.424], [6.06, 9.764, 12.516], [8.846, 6.849, 5.683], [1.479, 5.031, 14.649], [9.461, 10.034, 12.616], [8.65, 8.45, 7.834], [5.913, 5.393, 8.941], [3.762, 0.367, 9.566], [8.928, 2.172, 12.061], [9.816, 3.204, 11.203], [4.593, 3.758, 12.55], [6.076, 5.814, 10.627], [8.033, 1.068, 14.16], [5.131, 4.669, 11.282], [7.038, 2.917, 6.194], [7.522, 9.402, 10.21], [1.665, 5.462, 7.298], [5.329, 2.338, 12.944], [0.421, 6.045, 23.569], [9.022, 6.071, 19.865], [6.144, 0.897, 14.238], [8.061, 7.787, 21.561], [5.34, 0.791, 21.756], [3.788, 8.088, 17.959], [8.105, 2.535, 23.515], [4.004, 9.72, 19.968], [0.415, 2.546, 23.574], [5.171, 9.566, 18.37], [2.402, 7.635, 19.423], [4.876, 6.251, 17.972], [2.593, 4.389, 19.263], [0.414, 9.548, 23.576], [6.813, 4.286, 23.142], [7.73, 7.779, 19.425], [8.732, 8.261, 17.618], [6.692, 2.607, 19.483], [3.938, 6.106, 19.891], [6.552, 5.946, 19.297], [8.061, 4.284, 21.557], [8.105, 9.532, 23.521], [5.34, 4.291, 21.752], [1.563, 7.797, 23.147], [0.09, 0.793, 21.758], [2.591, 0.787, 19.535], [2.811, 7.802, 21.56], [3.915, 2.391, 19.834], [9.866, 5.865, 16.462], [8.061, 0.783, 21.562], [5.34, 7.794, 21.754], [9.233, 2.671, 19.82], [1.374, 6.23, 16.178], [0.088, 7.796, 21.76], [4.225, 2.542, 22.042], [6.811, 7.787, 23.145], [4.47, 4.216, 17.994], [2.799, 5.887, 17.56], [1.561, 0.796, 23.15], [8.11, 6.031, 23.516], [9.476, 2.54, 22.044], [6.262, 7.954, 17.898], [5.664, 2.539, 23.569], [2.856, 9.548, 23.52], [3.662, 0.586, 17.63], [0.814, 7.644, 18.003], [7.696, 4.324, 19.517], [10.365, 9.46, 18.236], [10.409, 2.492, 18.131], [1.426, 2.394, 19.441], [6.075, 9.527, 15.243], [7.743, 0.812, 19.434], [2.812, 4.294, 21.556], [2.862, 6.046, 23.511], [2.859, 2.549, 23.518], [9.478, 6.04, 22.043], [8.192, 4.601, 14.816], [7.394, 7.257, 14.054], [1.429, 9.559, 19.575], [9.474, 9.543, 22.047], [6.81, 0.786, 23.147], [5.816, 2.298, 15.744], [5.668, 6.04, 23.566], [4.228, 6.043, 22.038], [9.207, 0.742, 18.049], [0.09, 4.291, 21.758], [5.99, 6.067, 16.26], [9.235, 9.393, 19.901], [1.566, 4.294, 23.145], [4.224, 9.543, 22.045], [5.663, 9.539, 23.573], [2.811, 0.8, 21.563], [8.331, 4.112, 17.588], [0.992, 6.047, 11.59], [10.454, 5.955, 18.635], [3.568, 8.006, 13.923], [8.631, 5.988, 12.914], [6.076, 4.301, 15.226], [6.357, 0.626, 17.91], [2.56, 2.259, 15.92], [10.114, 4.627, 11.986], [5.195, 2.346, 17.916], [1.133, 0.577, 17.383], [2.703, 10.186, 15.242], [6.685, 9.526, 19.812], [7.339, 7.882, 16.05], [1.164, 3.059, 14.635], [5.52, 8.058, 13.627], [4.722, 4.76, 13.809], [10.064, 3.128, 16.102], [1.346, 7.965, 15.296]]}, "structure_after_r2SCAN": {"cell_angstrom": [10.5, 10.5, 29.0], "elements": "O O Si O O Si O O O O Si Si O Si O O Si Si Si O Si O O O Si Si O O O O Si Si O O O O Si O O O O O Si O Si Si O Si O O O O Si O O O O O O O O Si O Si Si Si O O Si O O O O O Hf O O O O O O Hf Hf Hf Hf O Hf Hf O O O O O O O Hf O Hf O O O O O O Hf O Hf Hf O O Hf O Hf O O O O O Hf Hf Hf O O Hf O O O Hf O O O Hf Hf O O Hf O O O O Hf Hf O O O Mg Mg O In In O O O In O O O In In In O O O", "tags": "1001110011011110011100101001010001101000000101000011000101100111111101012112212121111221111122222121122112221122212211111111222211122122121122221111111111111111111", "positions_angstrom": [[10.197, 7.391, 12.356], [4.109, 6.675, 7.553], [1.584, 4.051, 8.077], [2.005, 7.16, 10.533], [7.348, 5.492, 11.277], [2.169, 2.858, 10.657], [2.352, 7.379, 5.8], [8.678, 5.124, 7.694], [3.223, 1.758, 10.182], [8.924, 3.502, 9.802], [1.629, 8.667, 6.521], [0.004, 8.955, 11.948], [1.433, 9.378, 12.626], [1.642, 8.5, 9.762], [1.622, 6.144, 19.316], [1.655, 8.47, 8.147], [7.398, 9.168, 8.61], [9.154, 4.703, 15.569], [9.304, 1.021, 13.07], [2.752, 3.404, 12.116], [3.836, 0.393, 6.378], [2.869, 3.189, 7.609], [5.564, 7.434, 11.122], [0.127, 3.354, 7.912], [5.982, 9.127, 10.978], [7.943, 5.652, 6.33], [7.91, 9.407, 5.51], [0.211, 1.471, 13.683], [6.96, 10.434, 7.689], [0.196, 9.049, 10.342], [5.672, 6.67, 7.973], [6.789, 10.482, 6.069], [5.194, 10.15, 5.828], [2.64, 9.764, 9.972], [5.092, 10.198, 10.131], [5.534, 3.272, 6.735], [2.193, 9.063, 14.008], [0.074, 8.82, 6.033], [6.182, 8.06, 8.669], [6.534, 6.389, 6.642], [7.602, 4.289, 5.457], [2.514, 9.981, 6.126], [3.943, 3.288, 6.379], [1.016, 4.65, 17.272], [9.007, 8.393, 6.235], [2.604, 1.084, 15.765], [3.984, 0.674, 7.984], [2.973, 6.073, 6.547], [8.116, 2.613, 7.36], [3.692, 1.853, 5.624], [0.652, 2.348, 10.912], [1.923, 4.152, 9.69], [9.042, 3.619, 8.208], [3.614, 4.779, 5.725], [7.008, 1.477, 5.424], [5.846, 9.686, 12.512], [8.846, 6.849, 5.683], [1.559, 5.384, 13.971], [9.4, 10.006, 12.466], [8.65, 8.45, 7.834], [5.913, 5.393, 8.941], [3.728, 0.334, 9.55], [8.816, 2.124, 11.961], [9.735, 3.166, 11.155], [4.418, 3.719, 12.39], [5.929, 5.761, 10.604], [7.986, 0.931, 14.036], [4.819, 4.664, 11.104], [7.038, 2.917, 6.194], [7.462, 9.355, 10.235], [1.665, 5.462, 7.298], [5.207, 2.322, 12.656], [0.59, 6.333, 22.896], [9.165, 6.332, 19.24], [6.066, 0.927, 13.951], [8.23, 8.074, 20.887], [5.51, 1.079, 21.082], [3.926, 8.35, 17.348], [8.274, 2.822, 22.842], [4.229, 10.091, 19.245], [0.584, 2.833, 22.901], [5.384, 9.829, 17.56], [2.549, 7.882, 18.794], [5.046, 6.578, 17.328], [2.752, 4.663, 18.537], [0.583, 9.835, 22.902], [6.982, 4.573, 22.469], [7.906, 8.044, 18.786], [8.921, 8.57, 17.002], [6.856, 2.835, 18.944], [4.109, 6.338, 19.204], [6.712, 6.18, 18.633], [8.23, 4.571, 20.884], [8.274, 9.819, 22.847], [5.509, 4.578, 21.079], [1.732, 8.084, 22.473], [0.259, 1.081, 21.085], [2.75, 1.038, 18.85], [2.98, 8.09, 20.886], [4.044, 2.778, 19.138], [9.907, 6.139, 15.731], [8.23, 1.07, 20.889], [5.509, 8.082, 21.081], [9.432, 2.949, 19.159], [1.455, 6.488, 15.58], [0.257, 8.083, 21.086], [4.394, 2.829, 21.368], [6.98, 8.074, 22.472], [4.873, 4.525, 17.094], [2.978, 6.113, 16.91], [1.73, 1.083, 22.476], [8.279, 6.318, 22.842], [9.645, 2.828, 21.37], [6.46, 8.15, 17.284], [5.833, 2.827, 22.896], [3.025, 9.835, 22.846], [3.805, 0.917, 16.945], [0.925, 7.829, 17.51], [7.823, 4.556, 18.903], [10.578, 9.722, 17.536], [10.535, 2.778, 17.41], [1.613, 2.701, 18.648], [5.817, 9.729, 15.2], [7.955, 1.025, 18.779], [2.981, 4.581, 20.883], [3.03, 6.334, 22.837], [3.028, 2.836, 22.845], [9.647, 6.327, 21.37], [8.022, 4.823, 14.405], [7.46, 7.652, 13.561], [1.613, 9.835, 18.902], [9.643, 9.83, 21.373], [6.979, 1.074, 22.473], [5.833, 2.47, 15.302], [5.837, 6.327, 22.893], [4.397, 6.33, 21.364], [9.402, 1.016, 17.373], [0.259, 4.578, 21.085], [5.903, 6.553, 15.448], [9.421, 9.708, 19.23], [1.735, 4.581, 22.471], [4.393, 9.831, 21.372], [5.832, 9.826, 22.9], [2.98, 1.088, 20.89], [8.55, 4.291, 17.033], [1.164, 6.088, 11.84], [10.616, 6.162, 18.09], [3.325, 7.93, 13.824], [8.613, 6.092, 12.715], [5.907, 4.517, 14.996], [6.586, 0.911, 17.297], [2.594, 2.565, 15.211], [10.141, 4.511, 12.03], [5.349, 2.562, 17.426], [1.291, 0.848, 16.741], [2.812, 10.446, 14.644], [6.86, 9.765, 19.11], [7.589, 8.329, 15.452], [1.198, 3.297, 13.837], [5.318, 7.892, 13.641], [4.482, 4.751, 13.611], [10.176, 3.452, 15.382], [1.132, 8.408, 15.045]]}, "run_times": ["melt and quench of 2 cells with the learned potential PET-MAD, 64 runs (163 atoms): 2,043 to 5,865 s each on 4 vCPUs (AMD EPYC, Intel Xeon).", "r²SCAN relaxation, 128 runs (163 atoms): 87 to 713 s each on 16 vCPUs (AMD EPYC, Intel Xeon).", "HSE06 single point, 4 runs (163 atoms): 634 to 851 s each on 16 vCPUs (AMD EPYC, Intel Xeon)."]}